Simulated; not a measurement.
{"formula": "Cs3Tl3CdCl8", "space_group": "R-3m", "property": "electric field gradients and quadrupole couplings", "method": {"name": "r²SCAN+rVV10", "program": "dft", "known_error": "In our tests on 74 crystals, 83 quadrupole couplings of various elements lay typically 10% from the measured ones, and within 25% four times in five, though small ones can be far off."}, "notes": ["The gradients are for atoms at rest. Vzz is the tensor's principal value of largest size. A coupling is the size of eQVzz/h, for the isotope's tabulated quadrupole moment Q (Stone, IAEA, INDC(NDS)-0833, 2021). A site's number counts its element's sites in the structure's order.", "Spin–orbit coupling is left out, which can move the gradients at and beside Tl. In our tests it moved some heavy elements' by next to nothing, and Bi's in Bi₂Se₃ by over half.", "We haven't compared a gradient at Tl with measurement, so the known error doesn't cover it.", "The remaining notes are on the crystal's structure and ground state.", "Without spin–orbit coupling, the gap in r²SCAN+rVV10 of a halide of Tl or Pb is typically about 10% too narrow.", "With spin–orbit coupling a gap in r²SCAN+rVV10 is usually too narrow, so it needn't be nearer the real one than the gap without."], "caution": "Some of these results are doubtful; see the notes after them.", "structure": {"cell": {"a": 9.483, "c": 21.448}, "sites": [["Cs", "9d", 0.5, 0, 0.5], ["Tl", "9e", 0.5, 0, 0], ["Cd", "3b", 0, 0, 0.5], ["Cl", "6c", 0, 0, 0.2583], ["Cl", "18h", 0.1321, 0.8679, 0.5726]], "relaxed_in": "r²SCAN+rVV10", "starting_structure": "a calculated one from the Alexandria database"}, "values": {"sites": {"Cs": {"Vzz_1e21_V_per_m2": 7.49, "asymmetry": 0.67, "isotope": "133Cs", "quadrupole_coupling_size_MHz": 0.621, "highest_NQR_line_MHz": 0.127}, "Tl": {"Vzz_1e21_V_per_m2": -7.56, "asymmetry": 0.85}, "Cd": {"Vzz_1e21_V_per_m2": -0.52, "asymmetry": 0.0}, "Cl1": {"Vzz_1e21_V_per_m2": -1.1, "asymmetry": 0.0, "Vzz_axis": "along c", "isotope": "35Cl", "quadrupole_coupling_size_MHz": 2.17, "highest_NQR_line_MHz": 1.08}, "Cl2": {"Vzz_1e21_V_per_m2": 5.37, "asymmetry": 0.2, "Vzz_axis": "towards a neighbouring Cd", "isotope": "35Cl", "quadrupole_coupling_size_MHz": 10.6, "highest_NQR_line_MHz": 5.34}}}, "ground_state": {"method": "r²SCAN+rVV10", "program": "dft", "energy_above_hull_meV_per_atom": 69, "magnetic_order": "none"}, "notes_on_the_results": {"notes": ["By Löwdin's projections, Cl1's p orbital along the axis of Vzz holds 1.83 electrons, and the two across it 1.81 each on average; Cl2's p orbital along the axis of Vzz holds 1.84 electrons, and the two across it 1.85 each on average. These counts move charge from anions to cations, so they compare only between sites with like neighbours, and to about 0.03 electron. In our tests an imbalance of under 0.2 electron followed the gradient poorly.", "Where the asymmetry is near 1, Vzz's sign and axis say little."]}, "run_times": {"this_property": ["r²SCAN+rVV10 single point with electric field gradients (15 atoms, 4×4×4 k-mesh): 38 s on 4 vCPUs (Intel Xeon).", "r²SCAN+rVV10 single point (15 atoms, 4×4×4 k-mesh): 47 s on 4 vCPUs (Intel Xeon).", "Together these used 5.7 vCPU-minutes."]}}